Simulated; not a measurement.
{"series": "La on B's site in different crystals, at a charge of 0, as a scatterer of heat", "what_changes": "the host, in order of its own conductivity", "about": "These values are gathered from the members' own records, and the series may have further members that aren't given here. A pair of members is compared in the methods that have both. The methods disagree on it if two put it in opposite orders, each by more than any stated margin, and it's otherwise too close to tell if one is within that margin. Signs are counted likewise. A percentage is null where the mean size is within the margin. Agreement between methods doesn't show that they're right.", "quantities": [{"quantity": "the thermal resistivity that 1e20 defects per cm³ add at 300 K, in m K/kW", "methods_and_checks": ["Each value is from VASP's force constants in that method, our T-matrix for one defect, and phono3py's Boltzmann equation, with our own sum over the three lowest branches. HSE06 and PBEsol take part of their force constants from r²SCAN, so the three aren't independent. Scattering by free carriers is left out, and for dopants that give them the measured added resistivity is typically four times r²SCAN's. For other impurities r²SCAN's is typically off by a factor of 1.6, either way. Both missed our pass mark of 1.5. Defects nearly always lower the conductivity, so the tally of signs says little here."], "members": [{"member": "BP", "note": "It's rough in every method, for a reason that its own record gives. In r²SCAN the guest has moved 0.7 Å off the site of the B that it replaces, so it isn't a plain substitution.", "r²SCAN": 8.25, "HSE06": 8.02, "PBEsol": 8.12}, {"member": "cubic BN", "r²SCAN": 2.91, "HSE06": 2.68, "PBEsol": 2.72}, {"member": "BAs", "note": "It's rough in r²SCAN, for a reason that its own record gives. In r²SCAN the guest has moved 0.9 Å off the site of the B that it replaces, so it isn't a plain substitution.", "r²SCAN": 13.6}], "agreement": {"all methods": {"on_each_member's_sign": {"agree": 2, "disagree": 0}, "on_each_pair's_order": {"agree": 1, "disagree": 0}}, "HSE06 against r²SCAN": {"on_each_member's_sign": {"agree": 2, "disagree": 0}, "on_each_pair's_order": {"agree": 1, "disagree": 0}, "mean_difference": -0.23, "mean_absolute_difference_as_percent_of_the_mean_size": 4.1, "mean_absolute_difference_in_changes_between_members_as_percent_of_their_mean_size": 0.0}, "PBEsol against r²SCAN": {"on_each_member's_sign": {"agree": 2, "disagree": 0}, "on_each_pair's_order": {"agree": 1, "disagree": 0}, "mean_difference": -0.16, "mean_absolute_difference_as_percent_of_the_mean_size": 2.9, "mean_absolute_difference_in_changes_between_members_as_percent_of_their_mean_size": 1.1}}}, {"quantity": "the fall in the conductivity, as a mean over directions, at 300 K with 1e20 defects per cm³, in per cent", "methods_and_checks": ["Each value is from VASP's force constants in that method, our T-matrix for one defect, and phono3py's Boltzmann equation, with our own sum over the three lowest branches. HSE06 and PBEsol take part of their force constants from r²SCAN, so the three aren't independent. Scattering by free carriers is left out, and for dopants that give them the measured added resistivity is typically four times r²SCAN's. For other impurities r²SCAN's is typically off by a factor of 1.6, either way. Both missed our pass mark of 1.5. Defects nearly always lower the conductivity, so the tally of signs says little here."], "members": [{"member": "BP", "note": "It's rough in every method, for a reason that its own record gives. In r²SCAN the guest has moved 0.7 Å off the site of the B that it replaces, so it isn't a plain substitution.", "r²SCAN": 78.8, "HSE06": 80.5, "PBEsol": 79.4}, {"member": "cubic BN", "r²SCAN": 69.6, "HSE06": 70.2, "PBEsol": 69.6}, {"member": "BAs", "note": "It's rough in r²SCAN, for a reason that its own record gives. In r²SCAN the guest has moved 0.9 Å off the site of the B that it replaces, so it isn't a plain substitution.", "r²SCAN": 95.1}], "agreement": {"margin": 1.0, "all methods": {"on_each_member's_sign": {"agree": 2, "disagree": 0}, "on_each_pair's_order": {"agree": 1, "disagree": 0}}, "HSE06 against r²SCAN": {"on_each_member's_sign": {"agree": 2, "disagree": 0}, "on_each_pair's_order": {"agree": 1, "disagree": 0}, "mean_difference": 1.15, "mean_absolute_difference_as_percent_of_the_mean_size": 1.5, "mean_absolute_difference_in_changes_between_members_as_percent_of_their_mean_size": 12.0}, "PBEsol against r²SCAN": {"on_each_member's_sign": {"agree": 2, "disagree": 0}, "on_each_pair's_order": {"agree": 1, "disagree": 0}, "mean_difference": 0.3, "mean_absolute_difference_as_percent_of_the_mean_size": 0.4, "mean_absolute_difference_in_changes_between_members_as_percent_of_their_mean_size": 6.5}}}, {"quantity": "the guest's mean stiffness against being moved alone, as a change in per cent from that of the atom that it replaces", "methods_and_checks": ["Each value is from VASP's force constants in that method, our T-matrix for one defect, and phono3py's Boltzmann equation, with our own sum over the three lowest branches. HSE06 and PBEsol take part of their force constants from r²SCAN, so the three aren't independent. Scattering by free carriers is left out, and for dopants that give them the measured added resistivity is typically four times r²SCAN's. For other impurities r²SCAN's is typically off by a factor of 1.6, either way. Both missed our pass mark of 1.5."], "members": [{"member": "BP", "note": "It's rough in every method, for a reason that its own record gives. In r²SCAN the guest has moved 0.7 Å off the site of the B that it replaces, so it isn't a plain substitution.", "r²SCAN": -16.0, "HSE06": -16.0, "PBEsol": -16.0}, {"member": "cubic BN", "r²SCAN": 17.0, "HSE06": 12.0, "PBEsol": 13.0}, {"member": "BAs", "note": "It's rough in r²SCAN, for a reason that its own record gives. In r²SCAN the guest has moved 0.9 Å off the site of the B that it replaces, so it isn't a plain substitution.", "r²SCAN": 12.0}], "agreement": {"margin": 2.0, "all methods": {"on_each_member's_sign": {"agree": 2, "disagree": 0}, "on_each_pair's_order": {"agree": 1, "disagree": 0}}, "HSE06 against r²SCAN": {"on_each_member's_sign": {"agree": 2, "disagree": 0}, "on_each_pair's_order": {"agree": 1, "disagree": 0}, "mean_difference": -2.5, "mean_absolute_difference_as_percent_of_the_mean_size": 15.2, "mean_absolute_difference_in_changes_between_members_as_percent_of_their_mean_size": 15.2}, "PBEsol against r²SCAN": {"on_each_member's_sign": {"agree": 2, "disagree": 0}, "on_each_pair's_order": {"agree": 1, "disagree": 0}, "mean_difference": -2.0, "mean_absolute_difference_as_percent_of_the_mean_size": 12.1, "mean_absolute_difference_in_changes_between_members_as_percent_of_their_mean_size": 12.1}}}]}